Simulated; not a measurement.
{"fragment": "H", "formula": "H", "covered_by": "cymene*, 2 in the cell, or 1.2 a nm²", "abbreviations": {"cymene": "p-cymene, C10H14"}, "face": "Ru(10-15)", "about": "Part of a network of reactions for the thermal atomic layer deposition of Ru on itself. The slab was cut from the crystal at rev-vdW-DF2's lattice (a = 2.711, c = 4.276 Å), and is 7.2 Å thick, with its lowest 50% of atoms held. It has narrow (0001) terraces, between steps of both close-packed sorts. In rev-vdW-DF2's tests of this slab with Cl, CO and an adatom, a finer k-mesh than the energies' moved an energy of adsorption by up to 0.01 eV (0.6%), a wider cell (where the site was the same) by 0.01 eV (0.6%), and more held layers by 0.13 eV (7.0%), where the percentages are of those energies' mean size.", "method": "Plane-wave PAW DFT in our DFT code. rev-vdW-DF2 made the structures and vibrations, from starts that learned potentials proposed, and r²SCAN+rVV10, optB88-vdW and RPBE are single points on those structures. optB88-vdW is close kin to rev-vdW-DF2, so their agreement shows little. RPBE has no dispersion, so it binds large fragments too weakly, to the slab and to each other. A star marks what is adsorbed. Energies are electronic, with no zero-point energy unless they say so. PET-MAD ran with D3 dispersion. The slab is Ru100, with its lowest 50 atoms held, in a cell of 1.69 nm² by 25 Å, with a dipole correction. Its k-mesh is 2×2 shifted for structures and 2×2 shifted for energies, which are extrapolated from a Gaussian smearing of 0.2 eV. Each energy had a search for lower electronic states. rev-vdW-DF2's also tested for a magnet, and the other methods have spin only where it found one. In a bond or a structure the slab's atoms are marked (s) and the layer's (l), and z is from the slab's highest atom under the layer alone. Atoms count as bonded within 1.22 times the sum of their covalent radii plus 0.1 Å, and hollows of different stacking aren't told apart. Wavenumbers are with the slab held still, so by the reduced mass the stretch of a bond to one of its atoms is too low, by up to about half where that atom is much the lighter. The layer is held still too, so the stretch of a heavy atom's bond to one of its light atoms can be several times too low. The layer's copies are spectators, and whatever the equation names is added to them. Every structure has that same count, which stay whole on the slab but are arranged anew, and its energy is taken against the layer alone, as its own search arranged it, which needn't be the lowest way. What is added can squeeze the spectators into the rest of a small cell, which can cost more than on a wide face at this coverage. Only a metal atom that is added, bare or in a complex, may bond to spectators, and not if one of its ligands is their like. Any other bond to one counts as another species, and so as another step. Whether such a layer would form, or last at a process's temperature, isn't tested here.", "the_layer_alone_in_rev-vdW-DF2": {"copies_by_their_bonds": {"C to 1 Ru (×4)": 1, "C to 1 Ru (×6)": 1}}, "known_errors": ["Against 9 binding energies of H, O and small molecules on Ru, Rh and Ir, derived from measurements, the mean absolute error was 0.33 eV (29% of the mean size) in rev-vdW-DF2, 0.49 (43%) in r²SCAN+rVV10, 0.33 (29%) in optB88-vdW and 0.29 (25%) in RPBE. In rev-vdW-DF2, all of them were too strong. RPBE's error is mostly that of NH₃ and two alkanes, which it binds too weakly or not at all. In rev-vdW-DF2, 7 differences between them of over 0.2 eV (0.61 on average) were 25% off, and 100% had the right sign. So rev-vdW-DF2 missed our pass mark (0.2 eV and 25%, with differences under 50% off and 85% right in sign). Trends between faces are barely tested. No measured case had a halogen, a precursor or a large ligand, or was on Mo or a compound.", "That check is of clean faces. Among spectators only two values were checked, water's binding among O on Ru and CO's barrier to burning among O on Rh (with 0.44 of a layer, against the measured 0.5), and the mean absolute error was 0.18 eV (20% of the mean size) in rev-vdW-DF2, 0.33 (37%) in r²SCAN+rVV10, 0.18 (21%) in optB88-vdW and 0.27 (30%) in RPBE. These are too few for a pass.", "A lower arrangement may exist. A fragment that is no step's reactant has seldom had such a start.", "Of 161 random states and tops on covered faces, a search twice as long from another seed found one lower by over 0.1 eV for 29 (18%), by 1.12 eV at most, and only a higher one for 25. It found one for 1 of the 2 that had none.", "In 14 random cases with no spin in the narrower cells, VASP's r²SCAN+rVV10 gave the saddles' heights over their two ends within 0.008 eV of this program's on average (1.0% of their mean size), and 0.04 eV at worst."], "search": "The learned potential PET-MAD relaxed 66 starts, and then 32 changes to the lowest. Some were set aside, as it bonded to a spectator (3 starts); a spectator broke up (1 start). Another learned potential relaxed the lowest again. DFT relaxed 4 of the proposed structures.", "reaction": "0.5 H2(g) → H*", "its_energy_eV": {"clean": {"rev-vdW-DF2": -0.64, "r²SCAN+rVV10": -0.76, "optB88-vdW": -0.61, "RPBE": -0.53}}, "in_rev-vdW-DF2": {"bonded": "H to 3 Ru", "bonded_on_the_clean_face": "H to 2 Ru", "bonds_to_the_slab_Å": {"H1–Ru(s)": [1.88, 1.89, 1.99]}, "bader_charge_e": -0.29, "work_function_eV": {"the_layer_alone": 3.73, "with_it": 3.67}, "wavenumbers_cm-1": "521 903 1130", "to_the_nearest_spectators_Å": ["H1–H(l) 3.48", "H1–H(l) 4.04"], "structure_Å": "H1 0.00 0.00 0.76; Ru(s) 1.03 0.57 -0.85; Ru(s) -1.50 0.77 -0.09; Ru(s) -0.21 -1.65 -0.10; H(l) 1.45 -2.75 2.33; H(l) 2.64 2.84 1.86"}, "notes": ["Some of the clean face's values are from a cell of another width."], "run_times": ["a search for a fragment's layers with the learned potential PET-MAD (220 atoms): 4,286 s on 16 vCPUs (AMD EPYC).", "anneals by molecular dynamics, and relaxations with a learned potential, and not DFT (148 atoms): 71 s on one shared H100.", "relaxations with a learned potential, and not DFT, 2 runs (148 to 149 atoms): 2 to 3 s each on one shared H100.", "rev-vdW-DF2 relaxation of a slab in our DFT code, 8 runs (148 to 149 atoms): 596 to 2,537 s each on 16 vCPUs (AMD EPYC, Intel Xeon).", "rev-vdW-DF2 single point on a slab in our DFT code, with a search for lower electronic states, 3 runs (148 to 149 atoms): 79 to 788 s each on 16 vCPUs (AMD EPYC, Intel Xeon).", "a search for a fragment's poses with the learned potential PET-MAD (101 atoms): 103 s on 16 vCPUs (AMD EPYC).", "a search for a fragment's poses among spectators with the learned potential PET-MAD (149 atoms): 609 s on 16 vCPUs (Intel Xeon).", "r²SCAN+rVV10 single point on a slab in our DFT code, with a search for lower electronic states, 2 runs (148 to 149 atoms): 308 to 588 s each on 16 vCPUs (AMD EPYC, Intel Xeon).", "optB88-vdW single point on a slab in our DFT code, with a search for lower electronic states, 2 runs (148 to 149 atoms): 98 to 294 s each on 16 vCPUs (AMD EPYC, Intel Xeon).", "RPBE single point on a slab in our DFT code, with a search for lower electronic states, 2 runs (148 to 149 atoms): 74 to 88 s each on 16 vCPUs (Intel Xeon).", "rev-vdW-DF2 force constants of an adsorbate by finite differences in our DFT code (149 atoms): 432 s on 16 vCPUs (Intel Xeon)."]}